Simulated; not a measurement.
{"formula": "CuAuSe4", "space_group": "P2_1/m", "property": "Seebeck coefficient against doping and temperature", "of": {"carriers": "holes"}, "method": {"name": "Boltzmann equation at a constant relaxation time, on HSE06's bands with spin–orbit coupling, as our own script fitted them to its levels and r²SCAN's", "program": "The DFT code and BoltzTraP2 26.3.1", "known_error": "In our tests on five undoped semimetals at 300 K, it had the wrong sign in two, and missed the measured coefficients by 8 to 79 μV/K, while it gave another, Fe₂VAl, a false gap of about 1 eV. In later tests with the DFT code on ScAs and WSi₂, whose bands overlap by over 1 eV, it had the right signs, and missed their small coefficients by up to 7 μV/K. In our tests on 16 doped crystals with gaps under 1 eV in r²SCAN, it missed 66 measured coefficients by 20 μV/K in the median, and nine in ten by under 70. Our checks add no k-points between the lines that a note describes, so a value can occasionally be off by several times what they show, above all where many bands cross near an edge, as in a supercell."}, "notes": ["The undoped values hang on the gap, and the coefficient above all on the assumption that electrons and holes have the same relaxation time. At 300 K they hold only for a perfect crystal, since a real one's defects can outnumber so few carriers.", "Each mass is that of one parabolic band with as many holes and the same conductivity or Seebeck coefficient. Those are of the holes alone, and count the undoped crystal's own among them.", "The values without an axis are for grains of all orientations side by side. In so low a symmetry the axes are the conductivity's principal ones, which are found anew at each doping and temperature.", "While one sign of carrier conducts, the coefficient depends on how the relaxation time changes with energy, and not on its length. The second set of values has scattering in proportion to the density of states, which in doped crystals missed measurements by more, nearly always falling short, and sometimes had the wrong sign.", "Doping only moves the Fermi level in the static crystal's bands, which is crude at 10²¹ per cm³. Phonon drag and polarons are left out, and whether the crystal can be so doped or so heated isn't calculated.", "The remaining notes are on the crystal's structure and ground state.", "r²SCAN puts Cu's and Ag's filled d levels too high, so such a compound's gap is typically 0.6 to 1.1 eV too narrow, and can close."], "caution": "Some of these results are doubtful; see the notes after them.", "structure": {"cell": {"a": 4.488, "b": 7.453, "c": 8.124, "beta": 93.62}, "sites": [["Cu", "2e", 0.4605, 0.25, 0.3385], ["Au", "2a", 0, 0, 0], ["Se", "2e", 0.5676, 0.25, 0.632], ["Se", "2e", 0.6541, 0.25, 0.0675], ["Se", "4f", 0.1038, 0.4995, 0.3054]], "relaxed_in": "r²SCAN", "starting_structure": "a measured one from the Crystallography Open Database"}, "values": {"net_doping_per_cm3": [1e+18, 1e+19, 1e+20, 1e+21], "seebeck_coefficient_microvolt_per_K": {"300 K": [453, 258, 92, 35], "600 K": [450, 346, 166, 71], "900 K": [-5, 334, 226, 104]}, "seebeck_coefficient_with_scattering_by_density_of_states_microvolt_per_K": {"300 K": [418, 223, 53, -9], "600 K": [323, 290, 105, -6], "900 K": [-164, 202, 146, 7]}, "seebeck_coefficient_by_axis_microvolt_per_K": {"best conducting": {"300 K": [444, 249, 83, 35], "600 K": [511, 334, 154, 69], "900 K": [-250, 380, 215, 100]}, "second": {"300 K": [457, 261, 94, 28], "600 K": [456, 347, 165, 57], "900 K": [324, 334, 218, 85]}, "third": {"300 K": [486, 290, 122, 42], "600 K": [272, 386, 204, 93], "900 K": [105, 238, 268, 133]}}, "conductivity_over_relaxation_time_1e18_per_ohm_m_s": {"300 K": [0.054, 0.54, 5.4, 37], "600 K": [0.059, 0.52, 5.0, 36], "900 K": [0.28, 0.54, 4.5, 33]}, "conductivity_over_relaxation_time_by_axis_1e18_per_ohm_m_s": {"best conducting": {"300 K": [0.089, 0.88, 8.0, 47], "600 K": [0.084, 0.78, 7.1, 45], "900 K": [0.41, 0.71, 6.2, 41]}, "second": {"300 K": [0.057, 0.57, 5.9, 38], "600 K": [0.063, 0.56, 5.5, 35], "900 K": [0.23, 0.56, 4.8, 32]}, "third": {"300 K": [0.016, 0.17, 2.3, 27], "600 K": [0.03, 0.22, 2.5, 27], "900 K": [0.21, 0.33, 2.6, 26]}}, "undoped_seebeck_coefficient_microvolt_per_K": {"300 K": null, "600 K": -127, "900 K": -91}, "undoped_seebeck_coefficient_with_scattering_by_density_of_states_microvolt_per_K": {"300 K": null, "600 K": -296, "900 K": -215}, "undoped_seebeck_coefficient_by_axis_microvolt_per_K": {"best conducting": {"300 K": null, "600 K": -412, "900 K": -308}, "second": {"300 K": 669, "600 K": 376, "900 K": 269}, "third": {"300 K": null, "600 K": -10, "900 K": 34}}, "undoped_conductivity_over_relaxation_time_1e18_per_ohm_m_s": {"300 K": 8.1e-05, "600 K": 0.031, "900 K": 0.29}, "undoped_conductivity_over_relaxation_time_by_axis_1e18_per_ohm_m_s": {"best conducting": {"300 K": null, "600 K": 0.049, "900 K": 0.46}, "second": {"300 K": 6.1e-05, "600 K": 0.023, "900 K": 0.21}, "third": {"300 K": 5.6e-05, "600 K": 0.022, "900 K": 0.21}}, "undoped_carriers_of_each_sign_per_cm3": {"300 K": 550000000000000.0, "600 K": 2.2e+17, "900 K": 2.3e+18}, "fermi_level_below_the_valence_band_top_eV": {"300 K": [-0.07, -0.01, 0.1, 0.37], "600 K": [-0.2, -0.08, 0.07, 0.35], "900 K": [-0.27, -0.17, 0.03, 0.32]}, "conductivity_mass_in_electron_masses": {"300 K": [0.52, 0.52, 0.52, 0.75], "600 K": [0.54, 0.54, 0.56, 0.79], "900 K": [0.59, 0.6, 0.62, 0.85]}, "seebeck_mass_in_electron_masses": {"300 K": [0.73, 0.72, 0.71, 1.2], "600 K": [0.74, 0.74, 0.77, 1.2], "900 K": [null, 0.83, 0.87, 1.3]}, "highest_power_factor_over_relaxation_time_1e10_W_per_m_K2_s": {"300 K": 4.9, "600 K": 18, "900 K": 35}, "doping_at_that_power_factor_per_cm3": {"300 K": 5e+19, "600 K": 1e+21, "900 K": 1e+21}, "seebeck_coefficient_at_that_power_factor_microvolt_per_K": {"300 K": 136, "600 K": 71, "900 K": 104}, "with_a_coefficient_of_at_least_100_microvolt_per_K": {"highest_power_factor_over_relaxation_time_1e10_W_per_m_K2_s": {"600 K": 15}, "doping_at_that_power_factor_per_cm3": {"600 K": 3e+20}, "seebeck_coefficient_at_that_power_factor_microvolt_per_K": {"600 K": 100}}, "gap_of_these_bands_eV": 0.52}, "ground_state": {"method": "r²SCAN", "program": "dft", "energy_above_hull_meV_per_atom": 0, "magnetic_order": "none"}, "notes_on_the_results": {"notes": ["The bands are r²SCAN's, corrected by a fit to HSE06's own levels at 39 k-points. Near the edges the fit misses a point that is left out of it by about 7 meV, on average.", "The bands have a gap of 0.52 eV, against a gap of 0.13 eV in r²SCAN with spin–orbit coupling. HSE06 was made self-consistent on a thin k-mesh, which can widen a narrow gap by about 0.05 eV.", "Within 0.3 eV of their top, the valence bands have maxima at the zone-boundary point k = (0.5, 0, −0.5) (one valley) and at the zone-boundary point k = (0.5, 0, −0.5) (one valley, 0.12 eV lower). Here k is in the reciprocal axes of the conventional cell. Valleys with a barrier of under 15 meV between them count as one. Where two bands cross, the interpolation can make the crossing look like a valley.", "The sums count the calculated bands' states within 1.2 eV of the band edges, with BoltzTraP2's limit on the Fermi function's argument (fd._FD_XMAX) set to 60. For the second set, our script finds the mean squared velocity at each energy in bins of 0.005 meV, on up to eight randomly shifted k-meshes.", "BoltzTraP2 interpolated the bands from 2,258 k-points that symmetry leaves distinct, and misses further points near the edges by about 1 meV. The crystal's lattice planes lie up to 8.1 Å apart, so each k-point near a band edge was put on a line of 16 across the zone, at right angles to those planes. As a check, the sums were repeated with lines of half as many, and with a Fourier series that is smoother from one line to the next, each time with other random shifts. That changes the given tables of Seebeck coefficients and conductivities by 5% or less, with a coefficient's size taken as at least 86 μV/K and at most 500. Any that it changes by over 5%, or doesn't give, is null, as is an axis's coefficient wherever its conductivity is. So is any mass or power factor that rests on one, or itself changes by over 10%, or whose best doping isn't settled. A Seebeck mass is also null where the coefficient is under 10 μV/K in size.", "The undoped crystal's own electrons and holes change the coefficient by 10 μV/K or more up to 10¹⁸ per cm³ at 600 K and up to 10¹⁹ at 900 K, and the second set's often at heavier doping and lower temperature too. Those values, of which some even have their sign reversed, hang on the gap, and on giving electrons and holes the same relaxation time.", "The highest power factor is sought among the dopings of 10¹⁷ to 10²¹ per cm³ that give the coefficient the carriers' own sign, and leave the Fermi level within 0.5 eV of the gap. At 600 and 900 K it is still rising at one of those limits. At 600 K its coefficient is under 100 μV/K in size, so the carriers' own conduction of heat would leave a poor thermoelectric."]}, "run_times": {"this_property": ["r²SCAN+SOC single point with band energies, 35 runs (12 atoms, 72 k-points): from 25 s (bands at 9 k-points) to 1.7 min (bands at 75 k-points) on 16 vCPUs, summing to 42 min.", "Gaussian-process model of a hybrid's correction to the bands, 3 runs: 1 to 2 s each on 4 vCPUs (Intel Xeon), summing to 5 s.", "HSE06+SOC single point with band energies, 4 runs (12 atoms, 16 k-points, light settings): from 1.7 min (bands at 6 k-points) to 2.0 min (bands at 9 k-points) on 32 vCPUs (AMD EPYC), summing to 7.4 min.", "BoltzTraP2, band interpolation and Boltzmann transport (12 atoms, 8 bands, 2,258 irreducible k-points): 90 s on 16 vCPUs (AMD EPYC).", "BoltzTraP2, band interpolation and Boltzmann transport, 2 runs (12 atoms, 8 bands): 62 s (2,258 irreducible k-points) and 89 s (1,710 irreducible k-points) on 4 vCPUs (AMD EPYC).", "BoltzTraP2, band interpolation and search for valleys (12 atoms, 8 bands, 464 irreducible k-points): 24 s on 4 vCPUs (AMD EPYC).", "Together these used 16 vCPU-hours."]}}